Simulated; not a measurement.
{"title": "On fluorinated rutile SnO₂(110), with 9.3 F per nm², one Sn atom takes 4 H in exchange for the surface's halide", "sort": "ligand exchange", "process": "A model of a step in thermal atomic layer etching. Materials and reagents are varied systematically, so this pair needn't be a known or workable etch.", "surface": "fluorinated rutile SnO₂(110), with 9.3 F per nm². The reacting atom is one of the top Sn atoms, chosen for its bonds to F. It starts with 5 O and 1 F as neighbours, of which 1 F is terminal.", "notation": "Each energy is that of its equation's right side less the left, so it's negative where energy is released. What isn't in square brackets is a gas.", "series": [{"series": "On fluorides and fluorinated surfaces, a metal atom takes 4 H in exchange for the surface's halide", "what_changes": "the surface", "here": "fluorinated rutile SnO₂(110), with 9.3 F per nm²"}, {"series": "On fluorinated rutile SnO₂(110), with 9.3 F per nm², one Sn atom takes 4 of an anionic ligand in exchange for the surface's halide", "what_changes": "the ligand", "here": "H"}, {"series": "On fluorinated rutile SnO₂(110), with 9.3 F per nm², one Sn atom takes one H after another", "what_changes": "their number", "here": 4}, {"series": "On fluorides and fluorinated surfaces, a metal atom takes as many H as its valence", "what_changes": "the surface", "here": "fluorinated rutile SnO₂(110), with 9.3 F per nm²"}], "method": {"slab": "The slab was cut from the bulk crystal, with 4 trilayers, of which the lowest 2 are held. Some of the top layer's O were each exchanged for two F, at places that were sought with the learned potential PET-MAD and ranked in r²SCAN+rVV10. Its back has the same ending, which is held too. For this record DFT relaxed all but the 78 held atoms of the slab's 156 (Sn₄₈O₈₄F₂₄), in a periodic cell of 11.71 by 11.71 Å at 70° (1.29 nm²) that is 35 Å high.", "dft": "Plane-wave PAW DFT in our DFT code, with a cutoff of 570 eV (around which the plane waves fade out), the Γ point alone, Gaussian smearing of 0.02 eV and a dipole correction. Each gas is one molecule in a box, at the same cutoff. Structures were converged on r²SCAN+rVV10's own forces, to 0.03 eV/Å unless a doubt says otherwise, by our optimiser, in which a learned potential only chooses the next point. Each energy is then a single point with a search for lower electronic states, magnetic ones included. The values in HSE06-D3(BJ), rev-vdW-DF2, RPBE and ωB97M-V are such single points on r²SCAN+rVV10's structures, and not those methods' own minima or saddles. RPBE has no dispersion term, so can put a state that dispersion binds, as it does a large adsorbed molecule, far too high. The values on a finer k-mesh are single points on the same structures.", "search": "Each changed surface was searched with the potential PET-MAD-S 1.6, learned from r²SCAN without spin, with D3(BJ) added, in 432 to 768 relaxations from random starts, short hot dynamics, ligands placed anew and hops of anions. Only forms in which every ligand is whole and bonded to the reacting atom, and no other metal atom has moved by over 1.6 Å, were counted. Those counts include a deeper search, from new starts and with more moves of anions, for the surface with 3 H on its Sn atom and 3 F fewer, the surface with 4 H on its Sn atom and 4 F fewer and the surface without its Sn atom and 4 F. The vacancy was also searched without the limit on moves, which gained 0.1 eV at most. More starts were then made from these states' forms and their relatives' (with other ligands, or more or fewer, on this slab or a like one), and most were first relaxed and ranked with a second learned potential. Such a start led DFT to the given form of [the surface with 3 H on its Sn atom and 3 F fewer] and [the surface with 4 H on its Sn atom and 4 F fewer]. This record's counts and times leave out that ranking, and the starts that weren't kept. Molecules' shapes and spins were searched with the learned potential OrbMol-v2. DFT relaxed the lowest one or few of each, and its own lowest is given. A lower form may exist."}, "known_errors": ["This sort missed our check against the temperatures at which chlorosilanes and TiCl₄ begin to etch fluoride powders, which tests only an order. Over 17 cases, the energy of an atom's whole removal from one flat face in r²SCAN+rVV10 put 28 of 38 like pairs (74%) in the measured order, where the mark was 75% and chance gives 50%. Those cases rest on seven slabs, and no other ligand or sort of surface was tested.", "A search with twice the effort and another seed led DFT to a form of one of the changed surfaces over 0.1 eV lower in 11 of 46 repeated cases (by up to 1.33 eV). Those repeats were made without any deeper search. On halides, slabs with 1.5 to 2.1 times the atoms changed 12 cases' energies by 0.076 eV on average (2.1% of their mean size), and by at most 0.22. VASP, on the same structures and where it found the same total moments, changed 26 cases' energies by 0.035 eV on average (1.3% of their mean size), and by at most 0.18. A finer k-mesh changed 24 cases' energies by 0.007 eV on average (0.2% of their mean size), and by at most 0.08.", "With two or more ligands on the atom, one search alone can miss a far lower form. ", "Molecules and crystals passed our check of the changes between like cases, against measured or tabulated enthalpies, which include the vibrations that these energies lack. r²SCAN+rVV10's mean errors, with their shares of the enthalpies' mean size, were 0.17 eV (5%) for 19 sublimations of halides, 0.10 eV (9%) for 13 gaseous dimers and adducts, 0.31 eV (33%) for 9 gas reactions that each exchange two to four F for Cl (half of it from InF₃ alone) and 0.33 eV (35%) for 4 reactions that form gaseous acetylacetonates. In the first two groups its values mostly lie above the enthalpies. On r²SCAN+rVV10's structures the four shares were 4, 8, 50 and 52% in HSE06-D3(BJ); 11, 10, 39 and 46% in rev-vdW-DF2; 43, 42, 41 and 53% in RPBE; 4, 5, 35 and 24% in ωB97M-V.", "Energies are electronic ones, extrapolated to no smearing, with no zero-point, thermal or entropy terms and no spin–orbit coupling. They hold for this slab and coverage, and the slab's size wasn't varied for this case.", "These are differences between minima. No barrier was calculated, nor any decomposition of the ligands, and each gas is the one written molecule, though some would condense or form larger ones."], "doubts": ["Binding on this face changes with the number of layers. On the bare slab, split water is bound about 0.1 eV (6%) more weakly than with five or six."], "values": [{"quantity": "energy to take up the last ligand from its acid", "definition": "[the surface with 3 H on its Sn atom and 3 F fewer] + H₂ → [the surface with 4 H on its Sn atom and 4 F fewer] + HF", "eV": {"r²SCAN+rVV10": 1.44, "HSE06-D3(BJ)": 1.27, "rev-vdW-DF2": 1.18, "RPBE": 0.9, "ωB97M-V": 1.45, "r²SCAN+rVV10 on a finer k-mesh": 1.44}, "agreement": "The 4 methods with dispersion agree on the sign, and span 0.27 eV, or 19% of r²SCAN+rVV10's value. RPBE, without dispersion, has the same sign as r²SCAN+rVV10."}, {"quantity": "energy for the atom to leave with its ligands", "definition": "[the surface with 4 H on its Sn atom and 4 F fewer] → [the surface without its Sn atom and 4 F] + SnH₄", "eV": {"r²SCAN+rVV10": 1.13, "HSE06-D3(BJ)": 1.18, "rev-vdW-DF2": 0.99, "RPBE": 0.44, "ωB97M-V": 1.11, "r²SCAN+rVV10 on a finer k-mesh": 1.12}, "agreement": "The 4 methods with dispersion agree on the sign, and span 0.19 eV, or 17% of r²SCAN+rVV10's value. RPBE, without dispersion, has the same sign as r²SCAN+rVV10."}, {"quantity": "energy for the atom to leave as its plain halide", "definition": "[the starting surface] → [the surface without its Sn atom and 4 F] + SnF₄", "eV": {"r²SCAN+rVV10": 5.96, "HSE06-D3(BJ)": 5.73, "rev-vdW-DF2": 4.69, "RPBE": 2.67, "ωB97M-V": 5.98, "r²SCAN+rVV10 on a finer k-mesh": 5.94}, "agreement": "The 4 methods with dispersion agree on the sign, and span 1.29 eV, or 22% of r²SCAN+rVV10's value. RPBE, without dispersion, has the same sign as r²SCAN+rVV10."}, {"quantity": "energy of the whole removal from this site", "definition": "[the starting surface] + 4 H₂ → [the surface without its Sn atom and 4 F] + SnH₄ + 4 HF", "eV": {"r²SCAN+rVV10": 7.51, "HSE06-D3(BJ)": 6.54, "rev-vdW-DF2": 6.08, "RPBE": 3.87, "ωB97M-V": 7.08, "r²SCAN+rVV10 on a finer k-mesh": 7.5}, "agreement": "The 4 methods with dispersion agree on the sign, and span 1.43 eV, or 19% of r²SCAN+rVV10's value. RPBE, without dispersion, has the same sign as r²SCAN+rVV10."}, {"quantity": "energy to take up the last ligand from another reagent", "definition": "[the surface with 3 H on its Sn atom and 3 F fewer] + SiH₄ → [the surface with 4 H on its Sn atom and 4 F fewer] + SiH₃F", "eV": {"r²SCAN+rVV10": 0.29, "HSE06-D3(BJ)": 0.27, "rev-vdW-DF2": 0.08, "RPBE": -0.08, "ωB97M-V": 0.34, "r²SCAN+rVV10 on a finer k-mesh": 0.28}, "agreement": "The 4 methods with dispersion agree on the sign, and span 0.26 eV, or 90% of r²SCAN+rVV10's value. RPBE, without dispersion, has the opposite sign to r²SCAN+rVV10."}, {"quantity": "energy of the whole removal from this site by that reagent", "definition": "[the starting surface] + 4 SiH₄ → [the surface without its Sn atom and 4 F] + SnH₄ + 4 SiH₃F", "eV": {"r²SCAN+rVV10": 2.88, "HSE06-D3(BJ)": 2.54, "rev-vdW-DF2": 1.68, "RPBE": -0.03, "ωB97M-V": 2.66, "r²SCAN+rVV10 on a finer k-mesh": 2.87}, "agreement": "The 4 methods with dispersion agree on the sign, and span 1.20 eV, or 42% of r²SCAN+rVV10's value."}], "notes": ["In the search for the surface with 3 H on its Sn atom and 3 F fewer, the learned potential met a form 4.80 eV below the given one, in which a ligand broke up or bonded to another atom than a metal's, and which DFT didn't calculate. That form was passed over, so the state may be metastable.", "With 3 H, 2 of the surface's own O have changed site. That state's energy includes this, on which the methods can differ much.", "With 3 H, the Sn atom has moved 5.9 Å from its site, and is already partly removed.", "In the search for the surface with 4 H on its Sn atom and 4 F fewer, the learned potential met a form 4.72 eV below the given one, in which a ligand broke up or bonded to another atom than a metal's, and which DFT didn't calculate. That form was passed over, so the state may be metastable.", "With 4 H, the Sn atom has moved 7.2 Å from its site, and is already partly removed."], "states": {"about": "All of these are r²SCAN+rVV10's, unless a key names another method. An atom's number is its place in the cell, and a bonded neighbour is any atom within about 1.3 times the sum of the covalent radii. A slab's gap and edges are those of the whole thin slab at its k-points, surface states and underside included, so they aren't the material's own. Where a molecule has no bound empty level, its LUMO is a state of its box. The dipole is the whole cell's, and is positive where its positive end is on top. Numbers differ from state to state. Positions are those of the reacting atom, its ligands and their bonded neighbours, or of the atoms around a vacancy, with the vacuum along +z.", "each": [{"state": "the starting surface", "formula": "Sn₄₈O₈₄F₂₄", "bonded_neighbours_Å": {"Sn139": "F151 1.90, O109 2.09, O123 2.09, O131 2.09, O127 2.09, O121 2.09"}, "bonds_that_tie_it_to_the_surface_Å": {"Sn139": [2.09, 2.09, 2.09, 2.09, 2.09]}, "bader_charges_e": {"Sn139": 2.65}, "gap_eV": {"r²SCAN+rVV10": 2.17, "HSE06-D3(BJ)": 3.29}, "band_edges_from_the_vacuum_eV": {"r²SCAN+rVV10": {"highest_filled": -9.93, "lowest_empty": -7.76}, "HSE06-D3(BJ)": {"highest_filled": -10.93, "lowest_empty": -7.64}}, "dipole_e_Å": -0.01, "positions_Å": "O109 7.16 0.92 16.07; O121 9.24 0.74 18.04; O123 6.62 -1.09 18.04; O127 5.08 1.10 18.04; O131 7.70 2.94 18.04; Sn139 7.16 0.92 18.15; F151 7.16 0.92 20.05"}, {"state": "the surface with 3 H on its Sn atom and 3 F fewer", "formula": "Sn₄₈H₃O₈₄F₂₁", "other_starts_relaxed_by_dft_lie_higher_by_eV": [0.38], "bonded_neighbours_Å": {"Sn139": "H156 1.69, H155 1.70, H154 1.71, O123 2.07"}, "bonds_that_tie_it_to_the_surface_Å": {"Sn139": [2.07]}, "ligands'_bonds_to_metal_atoms_Å": ["H: H154–Sn139 1.71", "H: H155–Sn139 1.70", "H: H156–Sn139 1.69"], "rise_from_its_starting_place_Å": 3.2, "bader_charges_e": {"Sn139": 1.65, "H154": -0.33, "H155": -0.3, "H156": -0.24, "sum over the ligands": -0.87}, "gap_eV": {"r²SCAN+rVV10": 1.81, "HSE06-D3(BJ)": 2.88}, "dipole_e_Å": 1.39}, {"state": "the surface with 4 H on its Sn atom and 4 F fewer", "formula": "Sn₄₈H₄O₈₄F₂₀", "other_starts_relaxed_by_dft_lie_higher_by_eV": [0.08, 0.08, 0.39, 0.45, 0.49], "bonded_neighbours_Å": {"Sn139": "H153 1.69, H155 1.69, H154 1.71, H156 1.81"}, "bonds_that_tie_it_to_the_surface_Å": {"Sn139": "none"}, "ligands'_bonds_to_metal_atoms_Å": ["H: H153–Sn139 1.69", "H: H154–Sn139 1.71", "H: H155–Sn139 1.69", "H: H156–Sn139 1.81, H156–Sn142 1.92"], "rise_from_its_starting_place_Å": 3.46, "bader_charges_e": {"Sn139": 1.49, "H153": -0.26, "H154": -0.29, "H155": -0.28, "H156": -0.43, "sum over the ligands": -1.26}, "gap_eV": {"r²SCAN+rVV10": 1.72, "HSE06-D3(BJ)": 2.77}, "band_edges_from_the_vacuum_eV": {"r²SCAN+rVV10": {"highest_filled": -7.17, "lowest_empty": -5.45}, "HSE06-D3(BJ)": {"highest_filled": -8.03, "lowest_empty": -5.26}}, "dipole_e_Å": 1.69, "positions_Å": "Sn139 11.27 -3.83 21.61; Sn142 11.01 -4.58 18.05; H153 11.21 -2.16 21.43; H154 9.86 -4.49 22.31; H155 12.69 -4.55 22.17; H156 11.05 -4.56 19.97"}, {"state": "H₂", "formula": "H₂", "bonded_neighbours_Å": {"H1": "H2 0.74"}, "bader_charges_e": {"H1": 0.0, "H2": 0.0}}, {"state": "HF", "formula": "HF", "bonded_neighbours_Å": {"H1": "F2 0.92"}, "bader_charges_e": {"H1": 0.72, "F2": -0.72}}, {"state": "the surface without its Sn atom and 4 F", "formula": "Sn₄₇O₈₄F₂₀", "other_starts_relaxed_by_dft_lie_higher_by_eV": [0.21, 0.46], "bonded_neighbours_Å": {"O109": "Sn85 1.97, Sn90 1.98", "O121": "Sn135 1.94, Sn143 1.95", "O131": "Sn136 1.94, Sn143 1.95", "O123": "Sn139 1.95, Sn133 1.95", "O127": "Sn139 1.95, Sn134 1.95", "Sn139": "O123 1.95, O127 1.95, O110 2.01, O126 2.16, O129 2.16", "Sn143": "O131 1.95, O121 1.95, O111 2.01, O122 2.11, O132 2.11", "Sn133": "O123 1.95, O128 2.04, O117 2.05, O115 2.06, F144 2.09, F149 2.15"}, "gap_eV": {"r²SCAN+rVV10": 1.68, "HSE06-D3(BJ)": 2.74}, "dipole_e_Å": 1.01, "positions_Å": "O109 7.17 0.92 16.01; O121 9.44 0.78 18.42; O123 6.51 -1.29 18.44; O127 4.86 1.07 18.44; O131 7.81 3.11 18.42; Sn133 7.75 -2.73 18.02; Sn139 4.66 -0.83 18.03; Sn143 9.67 2.67 18.02"}, {"state": "SnH₄", "formula": "SnH₄", "bonded_neighbours_Å": {"Sn1": "H4 1.70, H2 1.70, H3 1.70, H5 1.70"}, "bader_charges_e": {"Sn1": 1.36, "H2": -0.34, "H3": -0.34, "H4": -0.34, "H5": -0.34}, "homo_lumo_gap_eV": {"r²SCAN+rVV10": 7.95, "HSE06-D3(BJ)": 8.15}, "positions_Å": "Sn1 8.34 7.86 8.19; H2 9.29 9.27 8.35; H3 8.54 7.21 6.63; H4 8.83 6.72 9.36; H5 6.70 8.26 8.44"}, {"state": "SnF₄", "formula": "SnF₄", "bonded_neighbours_Å": {"Sn1": "F5 1.88, F4 1.88, F2 1.88, F3 1.88"}, "bader_charges_e": {"Sn1": 2.72, "F5": -0.68}}, {"state": "SiH₄", "formula": "SiH₄", "bonded_neighbours_Å": {"Si1": "H2 1.48, H4 1.48, H3 1.48, H5 1.48"}, "bader_charges_e": {"Si1": 2.77, "H5": -0.69}}, {"state": "SiH₃F", "formula": "SiH₃F", "bonded_neighbours_Å": {"Si1": "H3 1.48, H2 1.48, H4 1.48, F5 1.60"}, "bader_charges_e": {"Si1": 2.96, "H4": -0.7, "F5": -0.87}}]}, "run_times": ["r²SCAN+rVV10 relaxation in our DFT code, with the learned potential PET-MAD choosing the steps, 14 runs (151 to 156 atoms): 72 to 251 s each on 16 vCPUs (AMD EPYC, AMD EPYC 9755, Intel Xeon).", "r²SCAN+rVV10 single point in our DFT code, with a search for lower electronic states, 19 runs (151 to 156 atoms): 98 to 733 s each on 16 vCPUs (AMD EPYC, AMD EPYC 9755, Intel Xeon, Intel Xeon 6975P-C).", "search for low forms with the learned potential PET-MAD and D3(BJ), 11 runs (151 to 156 atoms): 1,248 to 5,797 s each on 16 vCPUs (AMD EPYC, Intel Xeon).", "search for low forms with the learned potential PET-MAD and D3(BJ) (156 atoms): 2,001 s on 32 vCPUs (Intel Xeon).", "rev-vdW-DF2 single point in our DFT code, with a search for lower electronic states, 5 runs (151 to 156 atoms): 67 to 197 s each on 16 vCPUs (AMD EPYC, AMD EPYC 9755, Intel Xeon).", "RPBE single point in our DFT code, with a search for lower electronic states, 5 runs (151 to 156 atoms): 55 to 132 s each on 16 vCPUs (AMD EPYC, AMD EPYC 9755, Intel Xeon).", "HSE06-D3(BJ) single point in our DFT code, with a search for lower electronic states (156 atoms): 15 s on one H200.", "ωB97M-V single point in our DFT code, with a search for lower electronic states (156 atoms): 35 s on one H200.", "HSE06-D3(BJ) single point in our DFT code, with a search for lower electronic states, 2 runs (156 atoms): 19 s each on one H100.", "ωB97M-V single point in our DFT code, with a search for lower electronic states, 2 runs (156 atoms): 44 to 52 s each on one H100.", "search for a molecule's low forms with the learned potential OrbMol-v2, 6 runs (2 to 5 atoms): 10 to 16 s each on 8 vCPUs (AMD EPYC, Intel Xeon).", "r²SCAN+rVV10 relaxation of a molecule in our DFT code, with the learned potential OrbMol-v2 choosing the steps, 6 runs (2 to 5 atoms): 10 to 37 s each on 16 vCPUs (AMD EPYC).", "r²SCAN+rVV10 single point of a molecule in our DFT code, with a search for lower electronic states, 12 runs (2 to 5 atoms): 27 to 94 s each on 8 vCPUs (AMD EPYC, Intel Xeon).", "rev-vdW-DF2 single point of a molecule in our DFT code, with a search for lower electronic states, 6 runs (2 to 5 atoms): 16 to 40 s each on 8 vCPUs (AMD EPYC, Intel Xeon).", "RPBE single point of a molecule in our DFT code, with a search for lower electronic states, 6 runs (2 to 5 atoms): 8 to 19 s each on 8 vCPUs (AMD EPYC, Intel Xeon).", "HSE06-D3(BJ) single point of a molecule in our DFT code, with a search for lower electronic states, 5 runs (2 to 5 atoms): 19 to 57 s each on 8 vCPUs (AMD EPYC, Intel Xeon).", "ωB97M-V single point of a molecule in our DFT code, with a search for lower electronic states, 5 runs (2 to 5 atoms): 66 to 215 s each on 8 vCPUs (AMD EPYC, Intel Xeon).", "HSE06-D3(BJ) single point in our DFT code, with a search for lower electronic states, 2 runs (151 atoms): 732 to 964 s each on 16 vCPUs (AMD EPYC, Intel Xeon).", "ωB97M-V single point in our DFT code, with a search for lower electronic states, 2 runs (151 atoms): 1,204 to 1,850 s each on 16 vCPUs (AMD EPYC, Intel Xeon).", "HSE06-D3(BJ) single point of a molecule in our DFT code, with a search for lower electronic states (5 atoms): 10 s on one H200.", "ωB97M-V single point of a molecule in our DFT code, with a search for lower electronic states (5 atoms): 13 s on one H200."]}